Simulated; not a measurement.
{"formula": "K3ThF7", "space_group": "Cm", "property": "spin–orbit splittings at the band edges", "method": {"name": "r²SCAN with spin–orbit coupling", "program": "dft", "known_error": "In our tests on 11 semiconductors with no atom heavier than tellurium, r²SCAN's split-off energies were typically 5% under the measured ones (in Carrier and Wei, arXiv:cond-mat/0403409), while its gaps are usually too narrow, and its spin splittings have had only one test against measurement (Sakano et al., arXiv:1205.3005)."}, "notes": ["The bands, and so the gap, were made self-consistent with spin–orbit coupling, with no atom moved.", "Coordinates of k are in the reciprocal axes of the conventional cell.", "The remaining notes are on the crystal's structure and ground state.", "The gap of a halide in r²SCAN is typically 25 to 35% too narrow, by our tests.", "With spin–orbit coupling a gap in r²SCAN is usually too narrow, so it needn't be nearer the real one than the gap without."], "values": {"r²SCAN_gap_without_the_coupling_eV": 6.87, "r²SCAN_gap_with_the_coupling_eV": 6.62, "valence_top_at": "near k = (0.97, 0.1, −0.49)", "conduction_bottom_at": "Γ", "valence_spin_splitting_meV": 23, "valence_spin_splitting_coefficient_α_eV_Å": 0.15, "conduction_spin_splitting_meV": 0, "conduction_spin_splitting_coefficient_α_eV_Å": "under 0.05"}, "structure": {"cell": {"a": 8.757, "b": 8.362, "c": 7.212, "beta": 125}, "sites": [["K", "2a", 0, 0, 0], ["K", "4b", 0.0047, 0.2675, 0.5262], ["Th", "2a", 0.4568, 0, 0.99], ["F", "2a", 0.1354, 0, 0.7564], ["F", "2a", 0.3634, 0, 0.2298], ["F", "2a", 0.6478, 0, 0.8678], ["F", "4b", 0.1366, 0.3048, 0.2452], ["F", "4b", 0.3696, 0.2258, 0.7727]], "relaxed_in": "r²SCAN", "starting_structure": "a calculated one from the Alexandria database"}, "ground_state": {"method": "r²SCAN", "program": "dft", "energy_above_hull_meV_per_atom": 31, "magnetic_order": "none"}, "notes_on_the_results": {"notes": ["Without the coupling, the valence edge at the zone-boundary point k = (1, 0, −0.5) has three levels within 191 meV. With it, the second pair of levels there lies 149 meV lower than the first, and the third 450 meV lower. The closest fit to one threefold level has a split-off energy of 347 meV. That doesn't count as a value, since without the coupling another level lies only 60 meV beyond them, and may be among those pairs.", "Without the coupling, the conduction edge isn't a threefold level that lies clear of the other bands, so it gets no split-off energy.", "Spins at the valence edge: the band's two branches lie 23 meV apart. The edge lies 0.082 Å⁻¹ from the zone-boundary point k = (1, 0, −0.5), where time reversal makes them meet, and 5.8 meV higher than the band there. Near that point they part by 2αk, with a linear coefficient α of 0.15 eV Å along [0 1 0] and next to nothing across it. The spins keep mostly to one axis, roughly along [1 0 0]. Their component along it makes up 100% of their squared length, with each direction of k weighted by its splitting squared. Rashba's pattern makes up 53% of the spins' squared length, with the same weights.", "Spins at the conduction edge: the band's two branches lie within 1 meV of each other. Near Γ they have no splitting that is linear in k, or one with a coefficient under 0.05 eV Å. The fit gives about 0.009, which is too small to be resolved here."]}, "run_times": {"this_property": ["r²SCAN+SOC single point with band energies (11 atoms, 45 k-points, with a search for the band edges over many further k-points): 51 s on 16 vCPUs (Intel Xeon)."]}}